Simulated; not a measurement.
{"formula": "SrPb2HgF8", "space_group": "Pmmm", "property": "band gap", "method": {"name": "HSE06, without phonons or spin–orbit coupling, but for the values that name the coupling", "program": "dft", "known_error": "In our tests on 150 semiconductors to which it gave 1 to 4 eV, HSE06 missed the measured gap by 0.3 eV on average, and was up to about 1 eV too narrow in ionic ones."}, "notes": ["The change that spin–orbit coupling makes to the gap is from HSE06 made self-consistent with it.", "In our tests on five halides of Tl or Pb, HSE06's gap with the coupling was 0.4 to 1.0 eV narrower than the measured one.", "Coordinates of k are in the reciprocal axes of the conventional cell."], "structure": {"cell": {"a": 4.094, "b": 5.818, "c": 8.154}, "sites": [["Sr", "1a", 0, 0, 0], ["Pb", "2t", 0.5, 0.5, 0.2562], ["Hg", "1c", 0, 0, 0.5], ["F", "2o", 0.5, 0.2456, 0], ["F", "2p", 0.5, 0.2358, 0.5], ["F", "4u", 0, 0.24, 0.2584]], "relaxed_in": "r²SCAN", "starting_structure": "a calculated one from the Alexandria database"}, "values": {"band_gap_eV": 3.96, "gap_type": "indirect, but nearly direct", "valence_top_at": "zone-boundary point k = (0.5, 0.5, 0.5)", "conduction_bottom_at": "zone-boundary point k = (0, 0.5, 0)", "least_direct_gap_eV": 3.98, "least_direct_gap_at": "zone-boundary point k = (0, 0.5, 0)", "band_gap_with_spin_orbit_eV": 3.88, "least_direct_gap_with_spin_orbit_eV": 3.9}, "ground_state": {"method": "r²SCAN", "program": "dft", "energy_above_hull_meV_per_atom": 3, "band_gap_eV": 2.96, "band_gap_with_spin_orbit_eV": 2.9, "magnetic_order": "none"}, "run_times": {"this_property": ["HSE06 single point with band energies, 2 runs (12 atoms, bands at 1 k-point): 5 s (16 k-points) and 23 s (64 k-points) on 16 vCPUs (Intel Xeon).", "HSE06+SOC single point with band energies (12 atoms, 16 k-points, bands at 1 k-point): 44 s on 16 vCPUs (Intel Xeon).", "Together these used 19 vCPU-minutes."]}}